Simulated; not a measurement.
{"formula": "VCoNiIr", "space_group": "Pmmm", "property": "plasma frequency and Fermi velocity", "method": {"name": "r²SCAN", "program": "The DFT code and BoltzTraP2 26.3.1", "known_error": "In our tests on 28 metals, its plasma frequencies missed the measured ones by 13% in the median and were mostly too high, most of all in the magnets Fe and FeSn, at 1.7 and 2.6 times the measured."}, "notes": ["BoltzTraP2 interpolated the bands from 637 irreducible k-points. The sums over the Fermi surface are at 300 K, without spin–orbit coupling. The plasma frequency is Drude's, unscreened. All electrons are taken to have one mean free path λ, which isn't calculated. Correlations that make electrons heavier are left out.", "These are the figures of the magnetic order that is given, and can change much with that order.", "The remaining notes are on the crystal's structure and ground state.", "r²SCAN puts the magnetic metals Cr, Fe and Co too low in energy beside many of their compounds, so one that has been made can seem unstable, most of all where that element is among its competing phases.", "r²SCAN can give a metal moments that are too large, or that the real one lacks, and can choose the wrong order."], "values": {"plasma_frequency_eV": 4.29, "rms_fermi_velocity_1e5_m_per_s": 4.34, "resistivity_times_mean_free_path_1e-16_ohm_m2": 12.7, "lowest_plasma_frequency_eV": 4.18, "highest_plasma_frequency_eV": 4.49, "resistivity_times_mean_free_path_along_best_axis_1e-16_ohm_m2": 11.7, "resistivity_times_mean_free_path_along_worst_axis_1e-16_ohm_m2": 13.4, "spin_polarisation_of_current_percent": -53}, "structure": {"cell": {"a": 3.599, "b": 3.636, "c": 3.678}, "sites": [["V", "1a", 0, 0, 0], ["Co", "1d", 0.5, 0, 0.5], ["Ni", "1g", 0, 0.5, 0.5], ["Ir", "1f", 0.5, 0.5, 0]], "relaxed_in": "r²SCAN", "starting_structure": "a calculated one from the Alexandria database"}, "ground_state": {"method": "r²SCAN", "program": "dft", "energy_above_hull_meV_per_atom": 21, "magnetic_order": "ferrimagnetic"}, "notes_on_the_results": {"notes": ["The plasma frequency is 4.49 eV along c, 4.19 along b and 4.18 along a, with a root mean square of 4.29.", "The resistivity times λ is 11.7 × 10⁻¹⁶ Ω m² along c, 13.1 along b and 13.4 along a, with a harmonic mean of 12.7.", "The mean plasma frequency is 2.07 eV for the majority spin and 3.76 eV for the minority spin, which add in squares. In these sums the two spins have 0.08 and 0.37 states per eV and atom, with root-mean-square velocities of 4.91 and 4.20 × 10⁵ m/s. With one relaxation time, the current's spin polarisation is 53%, in favour of the minority spin."]}, "run_times": {"this_property": ["r²SCAN single point with band energies, 3 runs (4 atoms, 4,394 k-points, spin-polarised): from 20 s (bands at 250 k-points) to 26 s (bands at 637 k-points) on 16 vCPUs, summing to 66 s.", "BoltzTraP2, band interpolation and Boltzmann transport, 2 runs (4 atoms, 14 bands): 12 s (250 irreducible k-points) and 16 s (637 irreducible k-points) on 4 vCPUs (AMD EPYC).", "Together these used 19 vCPU-minutes."]}}